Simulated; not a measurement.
{"formula": "Zn2MnF6", "space_group": "R3", "property": "electric field gradients and quadrupole couplings", "method": {"name": "r²SCAN+U (U = 1.7 eV on Mn)", "program": "dft", "known_error": "In our tests on 74 crystals, none a known magnet or with a U, 83 quadrupole couplings lay typically 10% from the measured ones, but small ones can be far off, and in four salts with nearly degenerate d orbitals Fe's Mössbauer splittings were mostly 1.6 to 3 times too large."}, "notes": ["The gradients are for atoms at rest. Vzz is the tensor's principal value of largest size. A coupling is the size of eQVzz/h, for the isotope's tabulated quadrupole moment Q (Stone, IAEA, INDC(NDS)-0833, 2021). A site's number counts its element's sites in the structure's order.", "The gradients are those of the magnetic state, whose order, uneven filling of the orbitals or slight distortion can give a site a gradient or an asymmetry that the structure's symmetry forbids. Where it makes a site's atoms differ, the largest is given. An NQR line leaves out the hyperfine field of that order, which would split it.", "The remaining notes are on the crystal's structure and ground state.", "In our tests on five chlorides and bromides, the gap in r²SCAN with a U was up to 1.5 eV too narrow. We have tested no fluoride, whose gap may be several eV too narrow.", "r²SCAN+U can choose the wrong magnetic order, or give one to a crystal that really has none."], "caution": "The crystal's structure or ground state is in some doubt; see the notes after the results.", "values": {"sites": {"Zn1": {"Vzz_1e21_V_per_m2": -0.35, "asymmetry": 0.0, "isotope": "67Zn", "quadrupole_coupling_size_MHz": 1.04, "highest_NQR_line_MHz": 0.311}, "Zn2": {"Vzz_1e21_V_per_m2": 1.29, "asymmetry": 0.0, "isotope": "67Zn", "quadrupole_coupling_size_MHz": 3.8, "highest_NQR_line_MHz": 1.14}, "Mn": {"Vzz_1e21_V_per_m2": 1.97, "asymmetry": 0.0, "Vzz_axis": "along c", "isotope": "55Mn", "quadrupole_coupling_size_MHz": 15.7, "highest_NQR_line_MHz": 4.72}, "F1": {"Vzz_1e21_V_per_m2": -8.09, "asymmetry": 0.72}, "F2": {"Vzz_1e21_V_per_m2": -6.22, "asymmetry": 0.74}}}, "structure": {"cell": {"a": 5.349, "c": 14.078}, "sites": [["Zn", "3a", 0, 0, 0], ["Zn", "3a", 0, 0, 0.2011], ["Mn", "3a", 0, 0, 0.5043], ["F", "9b", 0.0091, 0.3403, 0.5936], ["F", "9b", 0.0344, 0.6314, 0.7667]], "relaxed_in": "r²SCAN+U (U = 1.7 eV on Mn)", "starting_structure": "a calculated one from the Alexandria database"}, "ground_state": {"method": "r²SCAN+U", "program": "dft", "energy_above_hull_meV_per_atom": 69, "magnetic_order": "ferromagnetic", "kind_of_order_is_decided_in_this_method": false}, "notes_on_the_results": {"notes": ["By Löwdin's projections, Mn's d orbitals hold 5.19 electrons, and dxy + dx²−y² − (dxz + dyz)/2 − dz² is +0.02, with z along the axis of Vzz. These counts move charge from anions to cations, so they compare only between sites with like neighbours, and to about 0.03 electron. A positive imbalance makes Vzz more positive, but uneven p orbitals, which aren't counted, often outweigh it.", "The remaining notes are on the crystal's structure and ground state.", "The magnetic order is undecided, since the lowest states are too close to rank with confidence.", "The gap depends on the order: in r²SCAN+U and on the same k-points, another state, with opposed spins and no net moment, has a gap that is 0.17 eV wider."]}, "run_times": {"this_property": ["r²SCAN+U single point with electric field gradients (9 atoms, 400 k-points, spin-polarised): 57 s on 4 vCPUs (AMD EPYC).", "r²SCAN+U single point (9 atoms, 400 k-points, spin-polarised): 66 s on 4 vCPUs (AMD EPYC).", "Together these used 8.2 vCPU-minutes."]}}